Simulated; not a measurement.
{"formula": "C4H14Li2O12P4", "space_group": "C2/c", "property": "spin–orbit splittings at the band edges", "method": {"name": "r²SCAN with spin–orbit coupling", "program": "dft", "known_error": "In our tests on 11 semiconductors with no atom heavier than tellurium, r²SCAN's split-off energies were typically 5% under the measured ones (in Carrier and Wei, arXiv:cond-mat/0403409), while its gaps are usually too narrow, and its spin splittings have had only one test against measurement (Sakano et al., arXiv:1205.3005)."}, "notes": ["The bands, and so the gap, were made self-consistent with spin–orbit coupling, with no atom moved.", "The crystal has an inversion, which with time reversal keeps every level twofold, so no band's spins are split.", "Coordinates of k are in the reciprocal axes of the conventional cell.", "The remaining notes are on the crystal's structure and ground state.", "Another structure of this formula may hold other molecules, as an isomer does, and then isn't a form of the same compound.", "The gap in r²SCAN+rVV10 is typically 20 to 30% too narrow, by our tests."], "caution": "The crystal's structure or ground state is in some doubt; see the notes after the results.", "values": {"r²SCAN_gap_without_the_coupling_eV": 6.38, "r²SCAN_gap_with_the_coupling_eV": 6.38, "valence_top_at": "zone-boundary point k = (1, 0, 0)", "conduction_bottom_at": "Γ", "valence_spin_splitting_meV": 0, "valence_spin_splitting_coefficient_α_eV_Å": 0, "conduction_spin_splitting_meV": 0, "conduction_spin_splitting_coefficient_α_eV_Å": 0}, "structure": {"cell": {"a": 16.465, "b": 8.95, "c": 4.763, "beta": 107.18}, "sites": [["Li", "4e", 0, 0.0046, 0.25], ["H", "4e", 0, 0.6451, 0.25], ["H", "8f", 0.1134, 0.3475, 0.4699], ["H", "8f", 0.2017, 0.132, 0.7775], ["H", "8f", 0.246, 0.1013, 0.1584], ["C", "8f", 0.2186, 0.1862, 0.9927], ["P", "8f", 0.1207, 0.2448, 0.0499], ["O", "8f", 0.0664, 0.113, 0.0712], ["O", "8f", 0.076, 0.3512, 0.7956], ["O", "8f", 0.1517, 0.3341, 0.3478]], "relaxed_in": "r²SCAN+rVV10", "starting_structure": "a measured one from the Crystallography Open Database"}, "ground_state": {"method": "r²SCAN+rVV10", "program": "dft", "energy_above_hull_meV_per_atom": 44, "magnetic_order": "none"}, "notes_on_the_results": {"notes": ["Without the coupling, neither edge is a threefold level that lies clear of the other bands, so no split-off energy is given.", "The remaining notes are on the crystal's structure and ground state.", "The crystal's relaxation moved far from the starting structure.", "Its cell's c ends 12% shorter than in the measured structure from which it began, which is beyond the usual error.", "Another structure of this formula, in space group C2/c too but with its atoms arranged differently, lies 16 meV per atom below the crystal."]}, "run_times": {"this_property": ["r²SCAN single point (36 atoms, 40 k-points): 12 s on 4 vCPUs (AMD EPYC).", "r²SCAN single point (36 atoms, 135 k-points): 12 s on 16 vCPUs (AMD EPYC).", "r²SCAN single point with band energies, 2 runs (36 atoms, 40 k-points): 7 s (bands at 10 k-points) and 12 s (bands at 77 k-points) on 16 vCPUs (AMD EPYC).", "r²SCAN+SOC single point with band energies (36 atoms, 40 k-points, with a search for the band edges over many further k-points): 19 s on 16 vCPUs (AMD EPYC).", "Together these used 14 vCPU-minutes."]}}